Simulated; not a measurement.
{"formula": "Mg2TeSe", "space_group": "I-42d", "property": "point defect", "of": {"defect": "interstitial H"}, "method": {"name": "HSE06 supercell at one k-point, with the atoms held where r²SCAN+rVV10 left them after a search in PBEsol, and corrected for its size", "program": "VASP 6.6.1, with our DFT code for the band gap and the permittivities, and pydefect 0.10.1 for the correction", "known_error": "Hydrogen's levels were 0.09 eV from measured ones on average in eight semiconductors, though in wide gaps it came out deep where a shallow state is also seen."}, "notes": ["Charges from +1 to −1 were calculated, in a supercell of 48 atoms whose images lie 11.6 Å apart. There, at one mean-value k-point, away from Γ, VASP relaxed ten defect structures with PBEsol, and then, with r²SCAN+rVV10, the best at each charge that the defect held. A relaxation stops, often at its first step in the second functional, once it is predicted to gain under 4 meV more in the first or 8 meV in the second, and that gain is counted. One that runs out of steps may have up to 50 meV left. The size correction (after Kumagai and Oba) uses a static permittivity of 7.0 to 7.1 by axis.", "Only its likeliest places were calculated, so a lower one may have been missed. Only the nearest neighbours are listed, so longer bonds may be left out.", "The remaining notes are on the crystal's structure and ground state.", "The gap in r²SCAN+rVV10 is typically 20 to 30% too narrow, by our tests.", "With spin–orbit coupling a gap in r²SCAN+rVV10 is usually too narrow, so it needn't be nearer the real one than the gap without."], "caution": "Some of these results are doubtful; see the notes after them.", "structure": {"cell": {"a": 6.189, "c": 12.314}, "sites": [["Mg", "8d", 0.2773, 0.25, 0.125], ["Te", "4a", 0, 0, 0], ["Se", "4b", 0, 0, 0.5]], "relaxed_in": "r²SCAN+rVV10", "starting_structure": "a calculated one from the Alexandria database"}, "values": {"host_band_gap_eV": 3.27, "stable_charges": [1, -1], "transition_levels": [{"charges": "+1/-1", "above_valence_band_eV": 1.58, "below_conduction_band_eV": 1.69}]}, "ground_state": {"method": "r²SCAN+rVV10", "program": "our DFT code", "energy_above_hull_meV_per_atom": 22, "magnetic_order": "none"}, "notes_on_the_results": {"notes": ["VASP then ran HSE06 on four of the defect's structures and on the perfect cell, with the atoms held. Those are the states that were stable in r²SCAN or might become so, and the hybrid hasn't tested any other charge. The valence-band top is the perfect cell's highest level, moved by r²SCAN's step from its k-point to the true top, and the gap of 3.3 eV is HSE06's by our DFT code. These values leave out spin–orbit coupling, which narrows the ground state's gap by 0.17 eV.", "As the Fermi level rises through the gap, the defect's charge goes from +1 to −1. (+1/−1) lies 1.58 eV above the valence-band top and 1.69 eV below the conduction-band bottom. It takes more than one electron at once (negative U), and there the charge 0 lies 0.57 eV higher.", "Counting from the valence-band top, the study from r²SCAN+rVV10's energies, in the same gap, has (+1/−1) at 1.51 eV.", "At a charge of +1, it has 1 Te at 1.68 Å. At a charge of −1, it has 3 Mg at 1.98 to 2.20 Å.", "HSE06 often makes so wide a gap too narrow, by a few tenths of an eV or, in the widest, by over 2 eV, so levels may lie further from one edge or both than is given, and one just inside the true gap may be missed.", "The remaining notes are on the crystal's structure and ground state.", "An estimate puts this formula's other structure higher. It rests on a stored DFT result in our DFT code's r²SCAN, shifted by a fit to the scale of our DFT code's r²SCAN+rVV10. Only the shift depends on a structure that a learned potential relaxed."]}, "run_times": {"this_property": ["Our DFT code, r²SCAN single point, 2 runs (8 atoms): 7 s (36 k-points) and 9 s (144 k-points) on 4 vCPUs (AMD EPYC).", "Our DFT code, r²SCAN single point with band energies, 3 runs (8 atoms): from 10 s (36 k-points, bands at 9 k-points) to 12 s (36 k-points, bands at 49 k-points) on 4 vCPUs (AMD EPYC), summing to 33 s.", "Our DFT code, HSE06 single point with band energies (8 atoms, 3×3×3 k-mesh, bands at 2 k-points): 22 s on 16 vCPUs (AMD EPYC).", "Our DFT code, r²SCAN DFPT Γ-point phonons, permittivity and Born charges with their ground state (8 atoms, 36 k-points, further k-points of its own for the field's response): 87 s on 4 vCPUs (AMD EPYC).", "pydefect, finite-size charge corrections, 19 runs: 2 to 3 s each on 4 vCPUs (AMD EPYC), summing to 48 s.", "Its runs, timed or not, include those on the perfect crystal, and the semilocal search for the defect's structures."]}}